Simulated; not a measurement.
{"formula": "Cs3K2NpO6", "space_group": "C2/m", "property": "relaxed structure and formation energy", "method": {"name": "r²SCAN", "program": "dft", "known_error": "On compounds of Pa to Cm in our tests, with or without rVV10, it missed over 50 measured formation enthalpies by 0.07 to 0.08 eV per atom and 147 volumes by 2.2% on average."}, "notes": ["A learned potential took the relaxation's first steps, and DFT finished it. No distortion of lower symmetry was looked for, except any that an order of spins or orbitals brings, so the crystal may be unstable against one.", "The values with spin–orbit coupling rest on a further run, with no atom moved. All the others leave it out. With Pa to Cm we haven't tested the coupling's effect on the formation energy against measurement, and it can differ much between functionals and between programs.", "The hull is built from a list of measured and predicted phases of these elements, in the same method. Most of those were relaxed by a learned potential and then loosely by DFT, which in a few left the potential's cell as it was.", "In our tests the cohesive energies of Th to Cm missed by up to 1 eV per atom.", "A label such as Cs1 counts that element's sites, in the structure's order.", "The formation energy is relative to bcc Cs, bcc K, α-Np and O₂ molecules.", "Our list of phases has no other structure of this formula, so none was compared.", "Neptunium has no stable isotope, so this crystal is radioactive.", "Where empty 5f levels set the gap, that in r²SCAN can be far narrower than a hybrid functional's, and we haven't tested it against measurement.", "With spin–orbit coupling a gap in r²SCAN is usually too narrow, so it needn't be nearer the real one than the gap without."], "values": {"formation_energy_eV_per_atom": -2.178, "energy_above_hull_meV_per_atom": 7, "cohesive_energy_eV_per_atom": 4.27, "band_gap_eV": 1.57, "gap_is_direct": true, "least_direct_gap_eV": 1.57, "density_g_per_cm3": 5.34, "volume_Å3_per_atom": 20.97, "magnetic_order": "none", "formation_energy_with_spin_orbit_eV_per_atom": -2.211, "band_gap_with_spin_orbit_eV": 1.24, "least_direct_gap_with_spin_orbit_eV": 1.25, "dimensions_of_bonding": 3, "is_polar": false, "nearest_neighbours_Å": {"Np–O": 2.03, "K–O": 2.77, "Cs–O": 2.92}, "neighbours": {"Cs1": "6 O (4 at 2.93 and 2 at 3.43 Å)", "Cs2": "6 O (4 at 2.92 and 2 at 3.46 Å)", "K": "6 O (2 at 2.77, 2 at 2.80 and 2 at 2.83 Å)", "Np": "6 O (4 at 2.03 and 2 at 2.05 Å) [NpO₆ octahedron]", "O1": "1 Np at 2.05 Å, 2 K at 2.83 Å and 3 Cs (2 at 2.92 and 1 at 3.43 Å)", "O2": "1 Np at 2.03 Å, 2 K at 2.77 and 2.80 Å and 3 Cs (1 at 2.92, 1 at 2.93 and 1 at 3.46 Å)"}, "shortest_distances_of_other_pairs_Å": {"Cs–Cs": 3.76, "K–K": 3.82, "K–Np": 3.84, "Cs–K": 3.92, "Cs–Np": 3.99}, "lowest_mixture_of_other_formulas": [{"formula": "Cs5NpO6", "space_group": "C2/m", "share_of_atoms": 0.6, "formation_energy_eV_per_atom": -2.16, "structure_is_by_analogy": true}, {"formula": "K5NpO6", "space_group": "C2/m", "share_of_atoms": 0.4, "formation_energy_eV_per_atom": -2.224, "structure_is_by_analogy": true}], "energy_above_that_mixture_meV_per_atom": 7}, "structure": {"cell": {"a": 6.655, "b": 11.506, "c": 6.906, "beta": 107.85}, "sites": [["Cs", "2a", 0, 0, 0], ["Cs", "4g", 0, 0.3268, 0], ["K", "4h", 0, 0.1661, 0.5], ["Np", "2d", 0, 0.5, 0.5], ["O", "4i", 0.313, 0, 0.6868], ["O", "8j", 0.1843, 0.3754, 0.6756]], "relaxed_in": "r²SCAN", "before_relaxation": {"source": "a calculated one from the Alexandria database", "space_group": "C2/m", "cell": {"a": 6.745, "b": 11.68, "c": 6.966, "beta": 107.99}, "sites": [["Cs", "2a", 0, 0, 0], ["Cs", "4g", 0, 0.329, 0], ["K", "4h", 0, 0.1663, 0.5], ["Np", "2d", 0, 0.5, 0.5], ["O", "4i", 0.3147, 0, 0.6869], ["O", "8j", 0.1836, 0.3763, 0.6759]]}}, "notes_on_the_results": {"notes": ["No moments survive from a start with parallel spins.", "The band gap is direct, at the zone-boundary point k = (0.5, 0.5, −0.5). The conduction bands are as low at the zone-boundary point k = (0, 1, 0.5), to within 0.01 eV. Here k is in the reciprocal axes of the conventional cell."]}, "run_times": {"relaxation_and_ground_state": ["The learned potential PET-OMat, first guess at the structure, which DFT may not use (12 atoms): 9 s on 4 vCPUs (AMD EPYC).", "r²SCAN single point, 3 runs (12 atoms): from 8 s (3×3×3 k-mesh) to 39 s (180 k-points) on 4 vCPUs (Intel Xeon), summing to 84 s.", "r²SCAN single point (12 atoms, 32 k-points, spin-polarised): 30 s on 16 vCPUs (Intel Xeon).", "r²SCAN relaxation (12 atoms, 32 k-points, 6 steps): 53 s on 4 vCPUs (Intel Xeon).", "r²SCAN single point with band energies (12 atoms, 36 k-points, bands at 99 k-points): 12 s on 16 vCPUs (Intel Xeon).", "r²SCAN single point with band energies (12 atoms, 36 k-points, bands at 53 k-points): 34 s on 4 vCPUs (Intel Xeon).", "r²SCAN+SOC single point with band energies, 2 runs (12 atoms, 3×3×3 k-mesh): 17 s (bands at 10 k-points) and 7.3 min (with a search for the band edges over many further k-points) on 16 vCPUs.", "Together these used 2.4 vCPU-hours."]}}